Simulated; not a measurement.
{"formula": "SrSn2Se3", "space_group": "Pmc2_1", "property": "relaxed structure and formation energy", "method": {"name": "r²SCAN+rVV10", "program": "dft"}, "notes": ["A learned potential took the relaxation's first steps, and DFT finished it. No distortion of lower symmetry was looked for, except any that an order of spins or orbitals brings, so the crystal may be unstable against one.", "The values with spin–orbit coupling rest on a further run, with no atom moved. All the others leave it out.", "The hull is built from a list of measured and predicted phases of these elements, in the same method. Most of those were relaxed by a learned potential and then loosely by DFT, which in a few left the potential's cell as it was.", "A label such as Sn1 counts that element's sites, in the structure's order.", "The formation energy is relative to fcc Sr (ferromagnetic in r²SCAN+rVV10, unlike the real metal; the moments lower that metal by about 8 meV per Sr atom), grey Sn and trigonal Se."], "caution": "Some of these results are doubtful; see the notes after them.", "structure": {"cell": {"a": 4.049, "b": 11.112, "c": 7.502}, "sites": [["Sr", "2a", 0, 0.1316, 0], ["Sn", "2a", 0, 0.1807, 0.4656], ["Sn", "2b", 0.5, 0.4973, 0.5045], ["Se", "2a", 0, 0.3705, 0.6902], ["Se", "2b", 0.5, 0.0637, 0.6903], ["Se", "2b", 0.5, 0.2943, 0.208]], "relaxed_in": "r²SCAN+rVV10", "before_relaxation": {"source": "a calculated one from the Alexandria database", "space_group": "Pmc2_1", "cell": {"a": 4.099, "b": 11.25, "c": 7.577}, "sites": [["Sr", "2a", 0, 0.1314, 0], ["Sn", "2a", 0, 0.1835, 0.4694], ["Sn", "2b", 0.5, 0.4993, 0.4988], ["Se", "2a", 0, 0.3756, 0.6922], ["Se", "2b", 0.5, 0.0619, 0.6924], ["Se", "2b", 0.5, 0.2929, 0.2074]]}}, "values": {"formation_energy_eV_per_atom": -1.007, "energy_above_hull_meV_per_atom": 108, "cohesive_energy_eV_per_atom": 3.84, "band_gap_eV": 0.52, "gap_is_direct": true, "least_direct_gap_eV": 0.52, "density_g_per_cm3": 5.53, "volume_Å3_per_atom": 28.13, "magnetic_order": "none", "formation_energy_with_spin_orbit_eV_per_atom": -1.0, "band_gap_with_spin_orbit_eV": 0.5, "least_direct_gap_with_spin_orbit_eV": 0.5, "dimensions_of_bonding": 3, "is_polar": true, "nearest_neighbours_Å": {"Sn–Se": 2.7, "Sr–Se": 3.13}, "neighbours": {"Sr": "7 Se at 3.13 to 3.53 Å and 2 Sn at 3.48 and 3.53 Å", "Sn1": "5 Se (1 at 2.70, 2 at 2.94 and 2 at 3.07 Å) and 2 Sr at 3.48 and 3.53 Å", "Sn2": "6 Se at 2.77 to 3.44 Å", "Se1": "5 Sn (1 at 2.70, 2 at 2.83 and 2 at 3.44 Å) and 1 Sr at 3.53 Å", "Se2": "2 Sn at 2.94 Å and 4 Sr (2 at 3.17 and 2 at 3.29 Å)", "Se3": "4 Sn (1 at 2.77, 2 at 3.07 and 1 at 3.17 Å) and 2 Sr at 3.13 Å"}, "shortest_distances_of_other_pairs_Å": {"Sn–Sn": 3.75}, "lowest_mixture_of_other_formulas": [{"formula": "SnSe", "space_group": "Pnma", "share_of_atoms": 0.667, "formation_energy_eV_per_atom": -0.478, "structure_is_from": "the Materials Project"}, {"formula": "SrSe", "space_group": "Fm-3m", "share_of_atoms": 0.333, "formation_energy_eV_per_atom": -2.388, "structure_is_from": "the Materials Project"}], "energy_above_that_mixture_meV_per_atom": 108}, "notes_on_the_results": {"notes": ["With a gap as narrow as this crystal's, r²SCAN+rVV10 can put the wrong valley lowest, as it does in Ge.", "Through its 7 Se, Sr shares faces with 2 Sr and 1 Sn, edges with 2 Sr and 4 Sn, and corners with 4 Sr and 10 Sn. Through its 5 Se, Sn1 shares a face with 1 Sr, edges with 2 Sr and 4 Sn, and corners with 6 Sr and 4 Sn (Sn–Se–Sn 134 to 140°). Through its 6 Se, Sn2 shares faces with 2 Sn, edges with 2 Sr and 4 Sn, and corners with 4 Sr and 8 Sn (Sn–Se–Sn 123 to 140°).", "Another structure of this formula, one from Alexandria in space group Immm, lies 52 meV per atom below the crystal. That structure has a formation energy of −1.059 eV per atom and 28.3 Å³ per atom, and is listed with 6 atoms in its primitive cell. On its own mesh of k-points, that structure's gap is 0.9 eV in r²SCAN+rVV10 (a full calculation, which looks between those k-points, may find it up to 1 eV narrower, or closed).", "No moments survive from a start with parallel spins.", "The band gap is direct, at Γ.", "At its size, the gap in r²SCAN+rVV10 is typically 20 to 40% too narrow, by our tests, and can be under half the real one."], "on_the_method": {"known_error": "On compounds with a large volume per atom in our tests, it missed measured formation enthalpies by 0.06 eV per atom and volumes by 1.7% on average. Its competing phases and elements may have used any of our builds. Put on one zero, their energies agreed within 0.13 meV per atom in nine of ten, but about one magnetic run in fifty ended in another state."}}, "run_times": {"relaxation_and_ground_state": ["The learned potential PET-MAD, first guess at the structure, which DFT may not use (12 atoms): 13 s on 4 vCPUs (AMD EPYC).", "r²SCAN+rVV10 single point, 3 runs (12 atoms): from 19 s (36 k-points) to 42 s (120 k-points) on 4 vCPUs (Intel Xeon), summing to 87 s.", "r²SCAN+rVV10 relaxation (12 atoms, 60 k-points, 8 steps): 11 s on 16 vCPUs (AMD EPYC).", "r²SCAN+rVV10 single point with band energies (12 atoms, 60 k-points, bands at 88 k-points): 12 s on 16 vCPUs (AMD EPYC).", "r²SCAN+rVV10 single point with band energies (12 atoms, 60 k-points, bands at 17 k-points): 39 s on 4 vCPUs (Intel Xeon).", "r²SCAN+rVV10+SOC single point with band energies (12 atoms, 36 k-points, bands at 11 k-points): 13 s on 16 vCPUs (AMD EPYC).", "Together these used 19 vCPU-minutes."]}}